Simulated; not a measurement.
{"formula": "Rb3K2IrO6", "space_group": "C2/m", "property": "orbital make-up of the electronic states", "method": {"name": "r²SCAN, with Löwdin's projections of the states", "program": "our DFT code", "known_error": "In our tests on 61 crystals, our DFT code and VASP agreed within 0.05 eV on a centre and 1 point on a share nine times in ten, but another choice of orbitals often changes a share by 10 to 60% of itself, and typically moves a centre by 0.1 eV, or by 0.3 for an early metal's d and 0.7 for a metal's p."}, "notes": ["Our DFT code projects the states on free atoms' orbitals, made orthogonal by Löwdin's method, and our own script averages over energy, so counts and shares are approximate.", "A shell's centre is the mean energy of the middle 80% of its filled states, over all its element's atoms, and its marks are the means around their 10% and 90% points. Its count includes its share of the bonds, so a formally empty shell has one too.", "What a shell has below the lowest energy that is counted, as in the 2s bands of N, O and F, is left out, so its count can be short.", "Energies are from the Fermi level, and states are counted down to −12 eV, or −17 for Rb 4p and K 3p. A shell may have gaps between its marks, so its centre is a mean and needn't be a level. Weight in a distant band can pull a mark far out, and the centre too.", "Densities of states are of both spins, and are converged to about 5%, except beside narrow peaks and in dips. Those at the Fermi level are averaged over about 0.1 eV, so beside a steep edge they take in its tail.", "The empty d shells of Rb and K aren't projected on, though those of Ca, Sr and Ba are. So the other atoms' figures take in part of that weight, and can read up to about a fifth higher than they would beside one of those three.", "The rest of the states lies in shells that aren't named, such as most elements' outer s, or in no orbital, as between the atoms. Most metals' empty p shells aren't projected on, so their neighbours' counts and shares take in part of that weight.", "These states are calculated without spin–orbit coupling, which would split Ir 5d and Rb 4p.", "The remaining notes are on the crystal's structure and ground state.", "Without a U, r²SCAN can turn an insulating oxide or halide with moments into a metal.", "The magnetic orders were compared without spin–orbit coupling, which is strong on Ir, and can change which is lowest.", "r²SCAN can give a metal moments that are too large, or that the real one lacks, and can choose the wrong order."], "caution": "The crystal's structure or ground state is in some doubt; see the notes after the results.", "values": {"filled_shells": {"Rb 4p": {"electrons_per_atom": 5.9, "centre_eV": -11.01, "lower_mark_eV": -11.6, "upper_mark_eV": -10.7}, "K 3p": {"electrons_per_atom": 5.9, "centre_eV": -12.91, "lower_mark_eV": -13.1, "upper_mark_eV": -12.7}, "Ir 5d": {"electrons_per_atom": 5.9, "centre_eV": -5.55, "lower_mark_eV": -6.1, "upper_mark_eV": -2.0}, "O 2p": {"electrons_per_atom": 5.0, "centre_eV": -2.38, "lower_mark_eV": -5.6, "upper_mark_eV": -0.9}}, "states_at_the_fermi_level_per_eV_per_atom": 0.59, "mean_states_per_eV_per_atom_in_ranges_from_the_fermi_level": {"−1.5 to 0 eV": 0.61, "−0.3 to 0 eV": 0.54, "0 to 0.3 eV": 0.28, "0 to 1.5 eV": 0.22}, "shares_at_the_fermi_level_percent": {"O 2p": 62, "Ir 5d": 33, "the rest": 5}, "states_at_the_fermi_level_per_eV_per_atom_of_its_element": {"Ir 5d": 2.37, "O 2p": 0.73}}, "structure": {"cell": {"a": 6.421, "b": 10.982, "c": 6.429, "beta": 109.86}, "sites": [["Rb", "2a", 0, 0, 0], ["Rb", "4g", 0, 0.3278, 0], ["K", "4h", 0, 0.166, 0.5], ["Ir", "2d", 0, 0.5, 0.5], ["O", "4i", 0.3178, 0, 0.6859], ["O", "8j", 0.1853, 0.3764, 0.6827]], "relaxed_in": "r²SCAN", "starting_structure": "a calculated one from the Alexandria database"}, "ground_state": {"method": "r²SCAN", "program": "our DFT code", "energy_above_hull_meV_per_atom": 0, "magnetic_order": "ferromagnetic"}, "notes_on_the_results": {"notes": ["Within 1.5 eV of the Fermi level the density of states, per eV and atom and averaged over about 0.1 eV, is highest (1.64) at −1.30 eV. It stays above half of that from −1.98 to −1.12 eV, which reaches beyond those 1.5 eV. Within 1.5 eV of the Fermi level it is lowest (0.000) at the upper end of that range.", "The remaining notes are on the crystal's structure and ground state.", "Spin–orbit coupling takes the ground state's density of states at the Fermi level from 0.59 to 0.39 per eV per atom. So large a change may come from a sharp peak, and is then unreliable."]}, "run_times": {"this_property": ["Our DFT code, r²SCAN single point with density of states (12 atoms, 294 k-points, 1,859-point k-mesh for the density of states, spin-polarised): 1.8 min on 16 vCPUs (AMD EPYC)."]}}